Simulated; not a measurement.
{"series": "Wet etching by HF, with 1 further water molecule: Si–OSiH₃, with OH or F on the centre", "what_changes": "the number of F groups on the centre", "about": "These values are gathered from the members' own records, and the series may have further members that aren't given here. A pair of members is compared in the methods that have both. The methods disagree on it if two put it in opposite orders, each by more than any stated margin, and it's otherwise too close to tell if one is within that margin. Signs are counted likewise. A percentage is null where the mean size is within the margin. Agreement between methods doesn't show that they're right.", "quantities": [{"quantity": "the free-energy barrier at 25 °C, in kJ/mol, as the largest rise from the separate reactants, their complex or an intermediate", "methods_and_checks": ["Each cluster is a free molecule, whose name gives the bond that breaks after a dash, or as atoms 1 and 2 of its SMILES, and one step's rate isn't a film's etch rate. The functionals' values are def2-TZVPD single points by PySCF 2.15.1, in SMD water unless another continuum is named, on B3LYP-D4's structures, which a learned potential proposed, and with B3LYP-D4's vibrations. Any CCSD(T) is Psi4 1.11's DLPNO, with MP2's correction to the basis limit and ωB97M-V's solvation. The separate reactants are the cluster alone, and the etchant with its waters, each at 1 mol/L but for water, which is pure. Every method's barrier is along the path whose top is the lowest found by ωB97M-V, though it may start from a minimum beside that path, and every method's highest free energy is on that same path, which needn't be the lowest by the other methods. These calculations missed their check against measurements. ωB97M-V's barriers are 13 kJ/mol (17%) off on average for molecules in water, and order 49 of 53 clearly different pairs rightly, but its differences are about as far off as the measured ones are large. Against films' etch rates it's 27 kJ/mol (30%) off for Si, Ge and their compounds, and 44 (54%) too low for metals' oxides. It orders only 24 of 35 clear pairs of films rightly, and wrongly makes nitride faster than silica in dilute HF, and Ge slower than Si in H₂O₂."], "members": [{"member": "Si(OH)₃–OSiH₃", "note": "Associative.", "ωB97M-V": 73.0, "PBE0-D3(BJ)": 76.4, "r²SCAN-D4": 65.0, "LC-ωPBE-D3(BJ)": 78.0, "CCSD(T)": 82.2, "ωB97M-V in C-PCM": 80.8}, {"member": "Si(OH)F₂–OSiH₃", "note": "Associative. Its record lists a doubt.", "ωB97M-V": 50.4, "PBE0-D3(BJ)": 52.5, "r²SCAN-D4": 41.5, "LC-ωPBE-D3(BJ)": 53.1, "CCSD(T)": 58.9, "ωB97M-V in C-PCM": 61.3}, {"member": "SiF₃–OSiH₃", "note": "Associative. Its record lists a doubt.", "ωB97M-V": 58.4, "PBE0-D3(BJ)": 66.2, "r²SCAN-D4": 55.9, "LC-ωPBE-D3(BJ)": 63.7, "CCSD(T)": 68.1, "ωB97M-V in C-PCM": 82.8}], "agreement": {"margin": 4.0, "all methods": {"on_each_member's_sign": {"agree": 3, "disagree": 0}, "on_each_pair's_order": {"agree": 2, "disagree": 0, "too_close_to_tell": 1}}, "PBE0-D3(BJ) against ωB97M-V": {"on_each_member's_sign": {"agree": 3, "disagree": 0}, "on_each_pair's_order": {"agree": 3, "disagree": 0}, "mean_difference": 4.43, "mean_absolute_difference_as_percent_of_the_mean_size": 7.3, "mean_absolute_difference_in_changes_between_members_as_percent_of_their_mean_size": 25.2}, "r²SCAN-D4 against ωB97M-V": {"on_each_member's_sign": {"agree": 3, "disagree": 0}, "on_each_pair's_order": {"agree": 3, "disagree": 0}, "mean_difference": -6.47, "mean_absolute_difference_as_percent_of_the_mean_size": 10.7, "mean_absolute_difference_in_changes_between_members_as_percent_of_their_mean_size": 28.3}, "LC-ωPBE-D3(BJ) against ωB97M-V": {"on_each_member's_sign": {"agree": 3, "disagree": 0}, "on_each_pair's_order": {"agree": 3, "disagree": 0}, "mean_difference": 4.33, "mean_absolute_difference_as_percent_of_the_mean_size": 7.2, "mean_absolute_difference_in_changes_between_members_as_percent_of_their_mean_size": 11.5}, "CCSD(T) against ωB97M-V": {"on_each_member's_sign": {"agree": 3, "disagree": 0}, "on_each_pair's_order": {"agree": 3, "disagree": 0}, "mean_difference": 9.13, "mean_absolute_difference_as_percent_of_the_mean_size": 15.1, "mean_absolute_difference_in_changes_between_members_as_percent_of_their_mean_size": 5.3}, "ωB97M-V in C-PCM against ωB97M-V": {"on_each_member's_sign": {"agree": 3, "disagree": 0}, "on_each_pair's_order": {"agree": 2, "disagree": 0, "too_close_to_tell": 1}, "mean_difference": 14.4, "mean_absolute_difference_as_percent_of_the_mean_size": 23.7, "mean_absolute_difference_in_changes_between_members_as_percent_of_their_mean_size": 73.5}}}, {"quantity": "the path's highest free energy above the separate reactants at 25 °C, in kJ/mol", "methods_and_checks": ["Each cluster is a free molecule, whose name gives the bond that breaks after a dash, or as atoms 1 and 2 of its SMILES, and one step's rate isn't a film's etch rate. The functionals' values are def2-TZVPD single points by PySCF 2.15.1, in SMD water unless another continuum is named, on B3LYP-D4's structures, which a learned potential proposed, and with B3LYP-D4's vibrations. Any CCSD(T) is Psi4 1.11's DLPNO, with MP2's correction to the basis limit and ωB97M-V's solvation. The separate reactants are the cluster alone, and the etchant with its waters, each at 1 mol/L but for water, which is pure. Every method's barrier is along the path whose top is the lowest found by ωB97M-V, though it may start from a minimum beside that path, and every method's highest free energy is on that same path, which needn't be the lowest by the other methods. These calculations missed their check against measurements. ωB97M-V's barriers are 13 kJ/mol (17%) off on average for molecules in water, and order 49 of 53 clearly different pairs rightly, but its differences are about as far off as the measured ones are large. Against films' etch rates it's 27 kJ/mol (30%) off for Si, Ge and their compounds, and 44 (54%) too low for metals' oxides. It orders only 24 of 35 clear pairs of films rightly, and wrongly makes nitride faster than silica in dilute HF, and Ge slower than Si in H₂O₂."], "members": [{"member": "Si(OH)₃–OSiH₃", "ωB97M-V": 73.0, "PBE0-D3(BJ)": 76.4, "r²SCAN-D4": 65.0, "LC-ωPBE-D3(BJ)": 78.0, "CCSD(T)": 82.2, "ωB97M-V in C-PCM": 80.8}, {"member": "Si(OH)F₂–OSiH₃", "ωB97M-V": 50.4, "PBE0-D3(BJ)": 52.5, "r²SCAN-D4": 41.5, "LC-ωPBE-D3(BJ)": 53.1, "CCSD(T)": 58.9, "ωB97M-V in C-PCM": 61.3}, {"member": "SiF₃–OSiH₃", "ωB97M-V": 58.4, "PBE0-D3(BJ)": 66.2, "r²SCAN-D4": 55.9, "LC-ωPBE-D3(BJ)": 63.7, "CCSD(T)": 68.1, "ωB97M-V in C-PCM": 82.8}], "agreement": {"margin": 4.0, "all methods": {"on_each_member's_sign": {"agree": 3, "disagree": 0}, "on_each_pair's_order": {"agree": 2, "disagree": 0, "too_close_to_tell": 1}}, "PBE0-D3(BJ) against ωB97M-V": {"on_each_member's_sign": {"agree": 3, "disagree": 0}, "on_each_pair's_order": {"agree": 3, "disagree": 0}, "mean_difference": 4.43, "mean_absolute_difference_as_percent_of_the_mean_size": 7.3, "mean_absolute_difference_in_changes_between_members_as_percent_of_their_mean_size": 25.2}, "r²SCAN-D4 against ωB97M-V": {"on_each_member's_sign": {"agree": 3, "disagree": 0}, "on_each_pair's_order": {"agree": 3, "disagree": 0}, "mean_difference": -6.47, "mean_absolute_difference_as_percent_of_the_mean_size": 10.7, "mean_absolute_difference_in_changes_between_members_as_percent_of_their_mean_size": 28.3}, "LC-ωPBE-D3(BJ) against ωB97M-V": {"on_each_member's_sign": {"agree": 3, "disagree": 0}, "on_each_pair's_order": {"agree": 3, "disagree": 0}, "mean_difference": 4.33, "mean_absolute_difference_as_percent_of_the_mean_size": 7.2, "mean_absolute_difference_in_changes_between_members_as_percent_of_their_mean_size": 11.5}, "CCSD(T) against ωB97M-V": {"on_each_member's_sign": {"agree": 3, "disagree": 0}, "on_each_pair's_order": {"agree": 3, "disagree": 0}, "mean_difference": 9.13, "mean_absolute_difference_as_percent_of_the_mean_size": 15.1, "mean_absolute_difference_in_changes_between_members_as_percent_of_their_mean_size": 5.3}, "ωB97M-V in C-PCM against ωB97M-V": {"on_each_member's_sign": {"agree": 3, "disagree": 0}, "on_each_pair's_order": {"agree": 2, "disagree": 0, "too_close_to_tell": 1}, "mean_difference": 14.4, "mean_absolute_difference_as_percent_of_the_mean_size": 23.7, "mean_absolute_difference_in_changes_between_members_as_percent_of_their_mean_size": 73.5}}}, {"quantity": "the free energy of the whole reaction with the neutral reagent, between separate molecules with no explicit water at 25 °C, in kJ/mol", "methods_and_checks": ["Each cluster is a free molecule, whose name gives the bond that breaks after a dash, or as atoms 1 and 2 of its SMILES, and one step's rate isn't a film's etch rate. The functionals' values are def2-TZVPD single points by PySCF 2.15.1, in SMD water unless another continuum is named, on B3LYP-D4's structures, which a learned potential proposed, and with B3LYP-D4's vibrations. Any CCSD(T) is Psi4 1.11's DLPNO, with MP2's correction to the basis limit and ωB97M-V's solvation. The separate reactants are the cluster alone, and the etchant with its waters, each at 1 mol/L but for water, which is pure.", "Against eight measured equilibria, ωB97M-V's net reactions are 28 kJ/mol (109%) too favourable for the four in which HF replaces a borate's OH, and 6 (47%) off on average for the rest.", "Against the NBS tables (Wagman et al., J. Phys. Chem. Ref. Data 11, Suppl. 2, 1982), ωB97M-V in SMD hydrates a lone HF 14 kJ/mol (43%) too weakly, and a water 4 kJ/mol (16%) too strongly, which by itself makes the side with HF too high."], "members": [{"member": "Si(OH)₃–OSiH₃", "ωB97M-V": -29.5, "PBE0-D3(BJ)": -27.8, "r²SCAN-D4": -32.4, "LC-ωPBE-D3(BJ)": -26.5, "CCSD(T)": -28.0, "ωB97M-V in C-PCM": -26.4}, {"member": "Si(OH)₂F–OSiH₃", "ωB97M-V": -25.3, "PBE0-D3(BJ)": -23.9, "r²SCAN-D4": -28.9, "LC-ωPBE-D3(BJ)": -22.0, "CCSD(T)": -24.2, "ωB97M-V in C-PCM": -21.9}, {"member": "Si(OH)F₂–OSiH₃", "ωB97M-V": -18.7, "PBE0-D3(BJ)": -17.5, "r²SCAN-D4": -22.7, "LC-ωPBE-D3(BJ)": -14.8, "CCSD(T)": -18.5, "ωB97M-V in C-PCM": -15.3}, {"member": "SiF₃–OSiH₃", "ωB97M-V": -10.3, "PBE0-D3(BJ)": -9.0, "r²SCAN-D4": -14.7, "LC-ωPBE-D3(BJ)": -5.9, "CCSD(T)": -10.4, "ωB97M-V in C-PCM": -7.1}], "agreement": {"margin": 4.0, "all methods": {"on_each_member's_sign": {"agree": 4, "disagree": 0}, "on_each_pair's_order": {"agree": 5, "disagree": 0, "too_close_to_tell": 1}}, "PBE0-D3(BJ) against ωB97M-V": {"on_each_member's_sign": {"agree": 4, "disagree": 0}, "on_each_pair's_order": {"agree": 5, "disagree": 0, "too_close_to_tell": 1}, "mean_difference": 1.4, "mean_absolute_difference_as_percent_of_the_mean_size": 6.7, "mean_absolute_difference_in_changes_between_members_as_percent_of_their_mean_size": 2.5}, "r²SCAN-D4 against ωB97M-V": {"on_each_member's_sign": {"agree": 4, "disagree": 0}, "on_each_pair's_order": {"agree": 5, "disagree": 0, "too_close_to_tell": 1}, "mean_difference": -3.72, "mean_absolute_difference_as_percent_of_the_mean_size": 17.8, "mean_absolute_difference_in_changes_between_members_as_percent_of_their_mean_size": 7.6}, "LC-ωPBE-D3(BJ) against ωB97M-V": {"on_each_member's_sign": {"agree": 4, "disagree": 0}, "on_each_pair's_order": {"agree": 6, "disagree": 0}, "mean_difference": 3.65, "mean_absolute_difference_as_percent_of_the_mean_size": 17.4, "mean_absolute_difference_in_changes_between_members_as_percent_of_their_mean_size": 7.5}, "CCSD(T) against ωB97M-V": {"on_each_member's_sign": {"agree": 4, "disagree": 0}, "on_each_pair's_order": {"agree": 5, "disagree": 0, "too_close_to_tell": 1}, "mean_difference": 0.675, "mean_absolute_difference_as_percent_of_the_mean_size": 3.5, "mean_absolute_difference_in_changes_between_members_as_percent_of_their_mean_size": 8.9}, "ωB97M-V in C-PCM against ωB97M-V": {"on_each_member's_sign": {"agree": 4, "disagree": 0}, "on_each_pair's_order": {"agree": 6, "disagree": 0}, "mean_difference": 3.28, "mean_absolute_difference_as_percent_of_the_mean_size": 15.6, "mean_absolute_difference_in_changes_between_members_as_percent_of_their_mean_size": 1.7}}}]}